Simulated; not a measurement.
{"formula": "Mn3Cr3Te2O16", "space_group": "P1", "property": "refractive index and optical absorption", "method": {"name": "r²SCAN+U by independent particles, moved to HSE06's gap, without excitons, local fields, phonons or spin–orbit coupling", "program": "dft", "known_error": "We have no test on magnets, and in our tests on 54 other crystals with direct gaps over 1.2 eV, it missed the refractive index measured below the gap by 3% on average."}, "notes": ["Spin–orbit coupling, which is left out, may change the gap and this spectrum.", "HSE06 can hold up moments and open a false gap in a compound that is really a metal, as many with one d electron or a mixed valence are.", "The onsets share the error of HSE06's gap. In our tests on 44 magnetic insulators of 3d metals, HSE06 missed the measured gap, mostly an edge of absorption, by 0.7 eV on average, and was usually too wide.", "Coordinates of k are in the reciprocal axes of the conventional cell.", "The remaining notes are on the crystal's structure and ground state.", "In our tests on oxides, the gap in r²SCAN with a U missed measured ones by 0.5 eV on average, and was about as often too wide as too narrow.", "r²SCAN+U can choose the wrong magnetic order, or give one to a crystal that really has none."], "caution": "Some of these results are doubtful; see the notes after them.", "values": {"refractive_index_at_long_wavelengths": 2.29, "electronic_permittivity": 5.25, "refractive_index_at_589_nm": 2.58, "refractive_index_at_589_nm_by_polarisation": {"at 25° from c": 2.38, "at 39° from a": 2.65, "at 24° from b": 2.69}, "birefringence_at_long_wavelengths": 0.158, "birefringence_at_589_nm": 0.316, "abbe_number": null, "onset_of_direct_absorption_at_1_per_μm_eV": 1.68, "onset_above_band_gap_eV": 0.22, "onset_of_direct_absorption_at_10_per_μm_eV": 2.89, "direct_absorption_at_589_nm_per_μm": 6.9, "efficiency_of_an_ideal_solar_cell_0.5_μm_thick_by_direct_absorption_percent": 23.2}, "structure": {"cell": {"a": 5.828, "b": 5.858, "c": 9.082, "alpha": 88.86, "beta": 89.89, "gamma": 60.43}, "sites": [["Mn", "1a", 0, 0, 0], ["Mn", "1a", 0.1568, 0.6682, 0.5035], ["Mn", "1a", 0.657, 0.1718, 0.4988], ["Cr", "1a", 0.0016, 0.4916, 0.9994], ["Cr", "1a", 0.4961, 0.9985, 0.0008], ["Cr", "1a", 0.6537, 0.6654, 0.4997], ["Te", "1a", 0.1589, 0.1718, 0.7246], ["Te", "1a", 0.5023, 0.4931, 0.2221], ["O", "1a", 0.1623, 0.1547, 0.1027], ["O", "1a", 0.1788, 0.6562, 0.1114], ["O", "1a", 0.3024, 0.8744, 0.8697], ["O", "1a", 0.3099, 0.3093, 0.8653], ["O", "1a", 0.3535, 0.7803, 0.3611], ["O", "1a", 0.3753, 0.3198, 0.3594], ["O", "1a", 0.4787, 0.0088, 0.6104], ["O", "1a", 0.488, 0.488, 0.5997], ["O", "1a", 0.6681, 0.6545, 0.1164], ["O", "1a", 0.6695, 0.1724, 0.1111], ["O", "1a", 0.7909, 0.3469, 0.3746], ["O", "1a", 0.8274, 0.8435, 0.4088], ["O", "1a", 0.8356, 0.8378, 0.9056], ["O", "1a", 0.8702, 0.3054, 0.8723], ["O", "1a", 0.9877, 0.0235, 0.616], ["O", "1a", 0.9915, 0.4963, 0.6183]], "relaxed_in": "r²SCAN+U (U = 1.7 eV on Mn and 1 eV on Cr)", "starting_structure": "a calculated one from the Alexandria database"}, "ground_state": {"method": "r²SCAN+U", "program": "dft", "energy_above_hull_meV_per_atom": 100, "magnetic_order": "ferromagnetic"}, "notes_on_the_results": {"notes": ["Every transition is moved up by 1.19 eV, which makes the least direct gap 1.68 eV, as in HSE06. The band gap in HSE06 is 1.46 eV, and without phonons nothing is absorbed between the two.", "The transition across r²SCAN+U's least direct gap, at a point near k = (0.52, 0.45, 0.21), is weak: its Kane energy 2|p|²/m is 0.03 eV, as a mean over polarisations. No transition at that point up to 3.0 eV higher has a mean Kane energy of 1 eV.", "Some polarisation reaches 1 per μm at 1.68 eV, and at 1.90 eV all of them do, a spread of 0.22 eV. The first polarisation lies at 43° from b and the last at 15° from c, 66° apart.", "Up to 9 eV, the mean ε₂, smoothed by 0.1 eV, has peaks of 1.8 at 3.2 eV and 5.5 at 7.3 eV.", "Light of 589 nm lies above the direct gap, so the index there is the real part of a complex one, which we haven't tested and which can change fast with the wavelength. The mean index doesn't rise from 656 nm to 486, where it is 2.54 and 2.38, so it has no Abbe number.", "Sunlight (AM1.5G) offers 30.3 mA/cm² above the band gap of 1.46 eV, of which a film 500 nm thick on a mirror, with no reflection at its front, absorbs 21.8 by direct transitions. With only the radiative loss of a perfect absorber with that gap, a film's efficiency would be 23.2%. That is as uncertain as the absorption near the edge.", "The shift exceeds the gap that it corrects, so the strength of the absorption near the edge is uncertain. Where that absorption is strong, the index is uncertain too, even at long wavelengths. In a magnet one shift for all transitions is crude, and those within an ion's own shell, which colour many such crystals, are missing. If p, d or f levels of Te form a band edge, spin–orbit coupling mixes them, which can brighten a weak or forbidden transition, though not one that parity forbids, and can shrink the spread between polarisations.", "The remaining notes are on the crystal's structure and ground state.", "The crystal's relaxation began in space group Cm with 24 atoms in the primitive cell, and didn't keep that symmetry."]}, "run_times": {"this_property": ["HSE06 single point with band energies (24 atoms, 32 k-points, bands at 6 k-points, spin-polarised): 64 s on 16 vCPUs (AMD EPYC).", "r²SCAN+U single point with independent-particle optics (24 atoms, 384 k-points, 192-point k-mesh for the optics, 210 bands, k·p interpolation between the k-points, spin-polarised): 5.3 min on 16 vCPUs (AMD EPYC).", "r²SCAN+U single point with independent-particle optics (24 atoms, 384 k-points, 1 k-point for the optics, 58 empty bands, spin-polarised): 8.3 min on 16 vCPUs (AMD EPYC).", "Together these used 3.9 vCPU-hours."]}}